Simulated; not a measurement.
{"material": "amorphous Zr₉₄Nb₆ oxide", "family": "optical oxide films and glasses", "design": {"base": "Zr", "second": "Nb", "second_percent": 6, "third": null, "third_percent": 0, "fourth": null, "fourth_percent": 0}, "nominal_atomic_percent": {"Nb": 1.98, "O": 67.0, "Zr": 31.02}, "method": "One cell of this glass, which learned potentials quenched from the melt and DFT then relaxed. One cell's values scatter about the glass's. Springs kept the hot anions from pairing. So fast a quench leaves more disorder than a real glass has, and the composition may really crystallise or unmix. VASP then calculated the cells in r²SCAN+rVV10 at one k-point, without spin. A cell counts as relaxed if no force is over 0.15 eV/Å. A learned potential proposes how the ions follow a strain or a field, and directions in which it slides are pinned. That can leave one cell's modulus a fifth too high. The moduli are Voigt's averages, an upper bound. Neighbours are counted within 1.32 times the cation's usual distance to its three nearest anions, and their means are over the cations. The mean bond length averages each kind of bond's median. The formation energy is from the elements' crystals and molecules, whose runs had their own cutoff and k-meshes, with no correction. The electrons' responses are plain r²SCAN's. The spectrum is of independent electrons on a finer mesh, with the empty bands raised by HSE06's shift. Tauc's line is fitted where α is 30,000 to 200,000 per cm, and no gap is given where it ends well below the cells' lowest transitions. The index is at 633 nm, from ε∞ in a finite field, with that spectrum's dispersion.", "check_against_measurements": {"summary": "Against measurements on dense films and bulk glasses of oxides and oxynitrides, this method's mean error, and its root-mean-square error in a change, were: density 1% low and 5% (45 cases); Young's modulus 18% low and 21% (29 cases); index 1% high and 3% (34 cases); dielectric constant κ 3% low and 37% (76 cases); Tauc gap 13% low and 23% (31 cases, and 1 with no value). Over amorphous materials of all sorts, they were 1% high and 2% for 50 bond lengths, and 1% high and 13% for 53 coordination numbers. No formation energy or thermal conductivity was compared.", "properties": {"density": {"bar": "met", "least_change_taken_as_resolved": "12%"}, "Young's modulus": {"bar": "missed, with an error in a change of 21% (23% among films), against a bar of 11% and 64% for predicting no change", "least_change_taken_as_resolved": "26%"}, "refractive index": {"bar": "missed, with an error in a change of 4.1% among films, against a bar of 3.5% and 19% for predicting no change", "least_change_taken_as_resolved": "7%"}, "dielectric constant κ": {"bar": "missed, with an error in a change of 37% (45% among films), against a bar of 15% and 90% for predicting no change", "least_change_taken_as_resolved": "57%"}, "Tauc gap": {"bar": "missed, with an error in a change of 23%, against a bar of 9% and 39% for predicting no change", "least_change_taken_as_resolved": "26%"}, "mean bond length": {"bar": "missed, with an error in a change of 2.7% among films, against a bar of 2% and 22% for predicting no change", "least_change_taken_as_resolved": "4%"}, "mean coordination number": {"bar": "missed, with an error in a change of 13% (15% among films), against a bar of 10% and 69% for predicting no change", "least_change_taken_as_resolved": "17%"}}}, "known_limit": "In the comparison with measurements, five of nine films with much La or Zr had a calculated κ of 1.6 to 1.8 times the measured one, though two of LaLuO₃ had a third too little. So a rise in κ that comes from adding either may not be real.", "atoms_in_the_cell": {"Nb": 2, "O": 67, "Zr": 31}, "density_g_per_cm3": 5.573, "youngs_modulus_gpa": 149.926, "mean_coordination": 6.606, "mean_bond_length_angstrom": 2.136, "formation_energy_ev_per_atom": -3.629, "bulk_modulus_gpa": 123.541, "shear_modulus_gpa": 57.764, "failures": [], "structure_from_the_learned_potential": {"cubic_cell_side_angstrom": 10.679, "positions_angstrom": {"Nb": [[7.762, 5.317, 8.275], [8.593, 2.323, 1.119]], "O": [[6.425, 6.51, 4.282], [2.607, 7.92, 0.824], [5.937, 0.017, 8.183], [3.714, 10.365, 6.327], [4.023, 2.091, 7.192], [6.065, 8.494, 2.148], [3.307, 8.994, 8.602], [8.284, 7.309, 1.153], [10.083, 1.688, 7.852], [1.619, 2.048, 0.877], [8.201, 0.226, 1.339], [8.369, 7.318, 8.145], [0.348, 10.191, 0.444], [9.115, 6.312, 4.034], [1.691, 1.828, 3.688], [0.879, 5.657, 6.958], [0.458, 9.185, 8.292], [1.372, 7.123, 4.544], [4.46, 9.327, 4.034], [8.286, 8.989, 4.153], [10.15, 9.719, 2.824], [6.623, 2.165, 6.566], [5.499, 0.96, 1.746], [4.676, 1.27, 10.037], [4.182, 6.017, 9.961], [1.42, 10.356, 5.274], [6.031, 4.101, 8.705], [1.594, 4.838, 3.473], [10.16, 1.608, 2.476], [7.067, 3.388, 0.906], [4.441, 1.683, 4.689], [2.295, 0.253, 9.851], [5.839, 7.581, 8.752], [5.681, 5.896, 1.435], [4.114, 4.599, 5.09], [10.362, 7.802, 10.219], [9.156, 5.539, 6.743], [1.209, 5.475, 0.67], [4.602, 3.461, 2.173], [6.238, 9.051, 6.16], [3.72, 6.858, 3.135], [7.329, 5.712, 10.125], [9.874, 2.35, 10.474], [3.514, 5.032, 7.602], [7.908, 2.17, 3.049], [9.637, 3.678, 5.038], [4.983, 9.185, 0.12], [6.652, 0.307, 4.263], [6.647, 5.305, 6.656], [3.111, 0.121, 1.772], [6.493, 3.983, 4.122], [8.543, 3.586, 8.03], [9.637, 4.124, 1.829], [1.863, 6.929, 8.938], [7.546, 1.527, 9.945], [9.856, 5.455, 9.231], [1.711, 0.941, 7.522], [10.22, 8.38, 6.15], [3.621, 3.609, 10.382], [7.589, 9.186, 10.158], [9.653, 0.783, 5.264], [10.59, 7.298, 2.087], [8.565, 10.366, 7.55], [1.217, 3.511, 8.775], [3.358, 7.254, 6.197], [2.019, 8.997, 3.045], [1.485, 3.369, 5.85]], "Zr": [[5.91, 2.16, 3.316], [10.608, 10.503, 6.791], [3.945, 7.124, 8.202], [1.795, 6.678, 2.351], [0.216, 3.337, 3.47], [9.736, 5.883, 0.569], [6.39, 8.485, 4.149], [5.034, 3.831, 6.884], [3.683, 0.332, 8.419], [5.516, 4.432, 0.007], [8.694, 0.365, 3.654], [8.011, 5.083, 5.023], [2.306, 5.459, 5.528], [10.452, 7.188, 7.953], [10.487, 3.887, 7.105], [7.172, 8.932, 7.948], [6.291, 0.128, 0.07], [5.07, 5.31, 3.322], [0.832, 1.696, 9.556], [1.136, 0.285, 2.308], [5.589, 0.435, 5.991], [9.335, 9.074, 0.877], [2.519, 1.534, 5.61], [3.985, 8.988, 1.978], [3.633, 1.95, 0.968], [2.758, 8.821, 4.992], [2.297, 5.011, 9.687], [1.641, 8.888, 9.949], [7.956, 1.602, 8.033], [10.105, 7.97, 4.148], [6.397, 7.513, 0.261]]}}, "structure_relaxed_by_dft": {"cubic_cell_side_angstrom": 10.678, "positions_angstrom": {"Nb": [[7.754, 5.303, 8.286], [8.577, 2.293, 1.104]], "O": [[6.435, 6.521, 4.277], [2.606, 7.922, 0.822], [5.957, 0.044, 8.174], [3.701, 10.354, 6.321], [4.041, 2.074, 7.177], [6.072, 8.508, 2.139], [3.321, 9.003, 8.604], [8.288, 7.305, 1.156], [10.071, 1.666, 7.886], [1.611, 2.043, 0.884], [8.186, 0.221, 1.352], [8.36, 7.313, 8.126], [0.338, 10.207, 0.433], [9.135, 6.324, 4.057], [1.686, 1.831, 3.674], [0.876, 5.646, 6.975], [0.46, 9.191, 8.302], [1.378, 7.115, 4.541], [4.46, 9.329, 4.031], [8.297, 8.993, 4.167], [10.148, 9.717, 2.81], [6.619, 2.168, 6.537], [5.492, 0.964, 1.752], [4.676, 1.27, 10.04], [4.194, 6.012, 9.954], [1.409, 10.357, 5.256], [6.04, 4.072, 8.703], [1.601, 4.838, 3.474], [10.148, 1.605, 2.461], [7.085, 3.404, 0.893], [4.423, 1.678, 4.672], [2.301, 0.258, 9.856], [5.84, 7.58, 8.749], [5.679, 5.902, 1.44], [4.112, 4.601, 5.09], [10.376, 7.792, 10.217], [9.154, 5.526, 6.751], [1.217, 5.476, 0.656], [4.617, 3.469, 2.167], [6.226, 9.047, 6.158], [3.727, 6.871, 3.133], [7.299, 5.715, 10.122], [9.872, 2.401, 10.487], [3.511, 5.024, 7.604], [7.909, 2.18, 3.048], [9.644, 3.68, 5.041], [4.975, 9.183, 0.113], [6.651, 0.306, 4.259], [6.644, 5.3, 6.652], [3.106, 0.114, 1.759], [6.492, 3.988, 4.126], [8.535, 3.568, 8.028], [9.652, 4.147, 1.853], [1.878, 6.935, 8.936], [7.557, 1.513, 9.955], [9.817, 5.449, 9.232], [1.711, 0.941, 7.515], [10.236, 8.37, 6.161], [3.614, 3.608, 10.388], [7.592, 9.182, 10.152], [9.648, 0.789, 5.27], [10.588, 7.291, 2.091], [8.564, 10.358, 7.542], [1.203, 3.499, 8.786], [3.352, 7.252, 6.198], [2.008, 8.984, 3.045], [1.496, 3.366, 5.86]], "Zr": [[5.916, 2.166, 3.326], [10.611, 10.495, 6.793], [3.94, 7.13, 8.196], [1.798, 6.677, 2.349], [0.207, 3.35, 3.45], [9.751, 5.869, 0.589], [6.399, 8.501, 4.145], [5.041, 3.829, 6.878], [3.677, 0.339, 8.41], [5.513, 4.433, 0.012], [8.696, 0.369, 3.655], [8.02, 5.085, 5.023], [2.299, 5.449, 5.537], [10.443, 7.184, 7.963], [10.485, 3.875, 7.11], [7.166, 8.928, 7.943], [6.28, 0.124, 0.081], [5.077, 5.32, 3.328], [0.815, 1.684, 9.566], [1.131, 0.287, 2.309], [5.569, 0.432, 5.984], [9.331, 9.062, 0.856], [2.511, 1.542, 5.595], [3.98, 8.988, 1.978], [3.63, 1.953, 0.976], [2.758, 8.82, 4.993], [2.307, 5.0, 9.667], [1.646, 8.892, 9.943], [7.933, 1.59, 8.025], [10.126, 7.984, 4.147], [6.392, 7.508, 0.268]]}}, "run_times": ["melt and quench on the learned potential PET-MAD-S 1.6 (with VASP's single points, to correct its pressure), 6 runs (100 atoms): 5,667 to 8,609 s each on 4 vCPUs (AMD EPYC).", "r²SCAN+rVV10 relaxation in VASP, 6 runs (100 atoms): 278 to 1,857 s each on 16 vCPUs (AMD EPYC, Intel Xeon).", "r²SCAN response to a field in VASP, 4 runs (100 atoms): 2,115 to 2,640 s each on 16 vCPUs (AMD EPYC, Intel Xeon).", "r²SCAN+rVV10 force constants in VASP, 4 runs (100 atoms): 465 to 1,065 s each on 16 vCPUs (AMD EPYC, Intel Xeon).", "r²SCAN+rVV10 elastic constants in VASP, 6 runs (100 atoms): 738 to 1,284 s each on 16 vCPUs (AMD EPYC, Intel Xeon).", "HSE06 levels in VASP, 4 runs (100 atoms): 183 to 360 s each on 16 vCPUs (AMD EPYC, Intel Xeon).", "r²SCAN optical spectrum in VASP, 4 runs (100 atoms): 673 to 1,058 s each on 16 vCPUs (AMD EPYC, Intel Xeon)."]}